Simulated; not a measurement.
{"formula": "PtSnSe", "space_group": "Pca2_1", "property": "point defect", "of": {"defect": "interstitial H"}, "method": {"name": "r²SCAN supercell at one k-point, searched from several starting structures in PBEsol, corrected for its size, and set against HSE06's band edges", "program": "VASP 6.6.1, with our DFT code for the band edges and the permittivity, and pydefect 0.10.1 for the correction", "known_error": "Hydrogen's levels were 0.07 eV from measured ones on average in eight semiconductors; formation energies were 0.5 eV off for Schottky and Frenkel pairs, nearly all in halides, and a like calculation of neutral oxygen vacancies was 0.8 eV off."}, "notes": ["Charges from +1 to −1 were calculated, in a supercell of 48 atoms whose images lie 10.9 Å apart. There, at one mean-value k-point, away from Γ, VASP relaxed twelve defect structures with PBEsol, and then, with r²SCAN, the best at each charge that the defect held. A relaxation stops, often at its first step in the second functional, once it is predicted to gain under 4 meV more in the first or 8 meV in the second, and that gain is counted. One that runs out of steps may have up to 50 meV left. The size correction (after Kumagai and Oba) uses a static permittivity of 25 to 29 by axis.", "This method can miss carriers that trap themselves on low-spin Co in its oxides, so it may miss one on Pt here, and a shallow level may in truth be deep.", "H₂ is taken as no richer than at 1000 K and 1 bar, and all else is at 0 K.", "Only its likeliest places were calculated, so a lower one may have been missed. Only the nearest neighbours are listed, so longer bonds may be left out."], "caution": "The crystal's structure or ground state is in some doubt; see the notes after the results.", "values": {"host_band_gap_eV": 0.64, "stable_charges": [1, 0], "transition_levels": [{"charges": "+1/0", "above_valence_band_eV": 0.64, "below_conduction_band_eV": 0.0, "kind": "shallow donor"}], "formation_energy_with_fermi_level_at_valence_band_top_eV": {"+1": 1.04, "0": 1.68}, "formation_energy_with_fermi_level_in_mid_gap_eV": 1.36, "growth_for_these_energies": {"favours_the_defect": "most", "chemical_potentials_from_elements_at_0_K_eV": {"H": -0.71}, "in_equilibrium_with": ["H₂ gas at 1000 K and 1 bar"]}}, "structure": {"cell": {"a": 6.319, "b": 6.335, "c": 6.297}, "sites": [["Pt", "4a", 0.0009, 0.2457, 0], ["Sn", "4a", 0.1207, 0.6276, 0.1201], ["Se", "4a", 0.1223, 0.1286, 0.3783]], "relaxed_in": "r²SCAN", "starting_structure": "a calculated one from the Materials Cloud three-dimensional crystals database, as copied in the data set Massive Atomic Diversity"}, "ground_state": {"method": "r²SCAN", "program": "our DFT code", "energy_above_hull_meV_per_atom": 0, "magnetic_order": "none"}, "notes_on_the_results": {"notes": ["Aligned by the mean electrostatic potential, HSE06's valence-band top lies 0.18 eV below r²SCAN's, and its conduction-band bottom 0.03 eV above r²SCAN's, whose gap is 0.43 eV with the supercell's settings. These values leave out spin–orbit coupling, which hardly changes the ground state's gap. Unless it is said below, a deep level stays put while those edges move, so its depth changes by that edge's shift.", "The level (+1/0) is shallow: no deeper state of its electron was found by a search that began in PBEsol, and a hydrogen-like model with a calculated band mass of 0.18 free-electron masses binds it by under 0.01 eV.", "At a charge of +1, it has 1 Pt at 1.56 Å.", "The remaining notes are on the crystal's structure and ground state.", "In r²SCAN, a gap as narrow as this crystal's is often half the real one, or less."]}, "run_times": {"this_property": ["Our DFT code, r²SCAN single point (12 atoms, 36 k-points): 12 s on 4 vCPUs (AMD EPYC).", "Our DFT code, HSE06 single point with band energies, 2 runs (12 atoms, 54 k-points): 1.8 min (bands at 1 k-point) and 2.9 min (bands at 6 k-points) on 16 vCPUs (AMD EPYC).", "Our DFT code, HSE06 single point (12 atoms, 54 k-points): 75 s on 16 vCPUs (AMD EPYC).", "Our DFT code, r²SCAN single point with band energies (12 atoms, 5×5×5 k-mesh, bands at 4 k-points): 19 s on 4 vCPUs (AMD EPYC).", "Our DFT code, r²SCAN DFPT Γ-point phonons, permittivity and Born charges with their ground state (12 atoms, 150 k-points, 576-point k-mesh for the density and further k-points of its own for the field's response): 5.6 min on 16 vCPUs (AMD EPYC).", "pydefect, finite-size charge corrections, 12 runs: 2 to 3 s each on 4 vCPUs (Intel Xeon), summing to 27 s.", "Its runs, timed or not, include those on the perfect crystal, and any on an element, but not those behind its hull of competing phases."]}}